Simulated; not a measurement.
{"formula": "HfFe2Si2", "space_group": "I4/mmm", "property": "optical response and colour of a metal", "method": {"name": "r²SCAN", "program": "dft", "known_error": "In our tests on 21 metals, its reflectance near 633 nm missed the measured one by 4 percentage points in the median, but by 19 to 28 in copper, TiN and AuAl₂, and in an earlier test by 38 in VN."}, "notes": ["The spectrum is that of independent particles, without local fields or spin–orbit coupling. The free electrons' damping isn't calculated, but taken as 0.1 eV. The transitions between bands are smeared by 0.1 eV, and their lifetimes, which would smooth peaks and dips, are left out.", "A reflectance is a flat surface's at normal incidence, and the colour is that of its mirror reflection in daylight. They and ε are means over polarisations. The film is free-standing and has that mean ε, and the sunlight is AM1.5G. The sphere is far smaller than the wavelength, and a value for a range is a mean over photon energy. The dip is the lowest clear local minimum from 390 to 750 nm, and its place is only rough.", "These are the figures of the magnetic order that is given, and can change much with that order. The plasma energy and colour can be far off if the moments are false.", "The lowest plasmon is taken as the first energy at which ε₁ rises through zero with an ε₂ under 2, or under 5 if that zero is sharp. The strongest peak of energy loss can lie far higher. Over 8 eV ε₁ often grazes zero, so the plasmon can be many eV wide, and another zero could have counted. Its energy hasn't been tested against measurement.", "The remaining notes are on the crystal's structure and ground state.", "r²SCAN puts the magnetic metals Cr, Fe and Co too low in energy beside many of their compounds, so one that has been made can seem unstable, most of all where that element is among its competing phases.", "r²SCAN can give a metal moments that are too large, or that the real one lacks, and can choose the wrong order."], "caution": "The crystal's structure or ground state is in some doubt; see the notes after the results.", "structure": {"cell": {"a": 3.646, "c": 10.54}, "sites": [["Hf", "2a", 0, 0, 0], ["Fe", "4d", 0, 0.5, 0.25], ["Si", "4e", 0, 0, 0.3919]], "relaxed_in": "r²SCAN", "starting_structure": "a calculated one from the Open Quantum Materials Database"}, "values": {"unscreened_plasma_energy_of_free_electrons_eV": 3.04, "least_unscreened_plasma_energy_over_polarisations_eV": 2.98, "polarisation_of_plasmon_and_onset": "none, as they are those of the mean ε", "lowest_plasmon_eV": 19.21, "interband_onset_eV": null, "reflectance_percent": {"450 nm": 47, "550 nm": 57, "633 nm": 56, "650 nm": 55}, "permittivity_at_633_nm": {"ε1": 3.5, "ε2": 24}, "dip_in_reflectance": {"wavelength_nm": 700, "reflectance_percent": 53}, "interband_ε2": {"0.5 eV": 60, "0.75 eV": 48, "1 eV": 37, "1.25 eV": 31, "1.5 eV": 23, "2 eV": 25, "3 eV": 13, "5 eV": 9.2}, "colour_CIELAB": {"L*": 79, "a*": 0, "b*": 8, "C*": 8}, "sunlight_absorbed_by_an_opaque_piece_percent": 44, "daylight_through_a_10_nm_film_percent": 23, "width_of_hyperbolic_range_eV": 0.0, "absorption_of_a_small_sphere_in_water_um2_per_um3": {"400 to 700 nm": 16, "700 to 1350 nm": 4.7}, "mean_interband_ε2_from_800_to_2500_nm": 38}, "ground_state": {"method": "r²SCAN", "program": "dft", "energy_above_hull_meV_per_atom": 40, "magnetic_order": "antiferromagnetic"}, "notes_on_the_results": {"notes": ["The free electrons' plasma energy is 3.04 eV (3.0 across c and 3.1 along c). The mean ε₁ first rises through zero at 0.66 eV, but with an ε₂ of 53 that is too damped to count as a plasmon. The lowest zero that is sharp, or has little loss, is the plasmon at 19.21 eV.", "The mean ε₂ of the transitions between bands is already over 1 at 0.3 eV, the lowest energy that is looked at, so no onset is given. A clear window, in which it stays under 1 just above the plasmon, is looked for only where the plasmon lies under 5 eV.", "At 633 nm, by axis, ε is 8.6 + 26i across c and −6.6 + 21i along c. Depending on the polarisation, it reflects 54% across c and 61% along c, a contrast of 7 points.", "The absorption of a small sphere of it in water has no strong, clear peak between 0.5 and 5 eV, but rises to 44 μm² per μm³ by 5 eV. The sphere's plasmon needs ε₁ near −3.5 and a small ε₂.", "From 0.63 eV to 2.19 eV, ε₁ is negative for one polarisation and positive for another, and that is the widest of several such stretches. But to count as hyperbolic it has to be larger in size than ε₂ in both, and no such range is 0.05 eV wide. Within that stretch it comes nearest at 1.63 eV, where ε is 8.2 + 22i across c and −8.3 + 22i along c.", "The remaining notes are on the crystal's structure and ground state.", "The crystal's relaxation moved far from the starting structure.", "The crystal lies 40 meV per atom above another structure of this formula, one from the Materials Project in space group Pbcm."]}, "run_times": {"this_property": ["r²SCAN single point with independent-particle optics (10 atoms, 600 k-points, 300-point k-mesh for the optics, 142 bands, k·p interpolation between the k-points, spin-polarised): 3.5 min on 4 vCPUs (Intel Xeon)."]}}